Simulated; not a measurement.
{"formula": "Ag2ZnAl", "space_group": "P4/mmm", "property": "relaxed structure and formation energy", "method": {"name": "r²SCAN", "program": "dft", "known_error": "On alloys and other crystals with few anions or none in our tests, it missed measured formation enthalpies by 0.05 eV per atom and volumes by 1.5% on average. Its competing phases and elements may have used any of our builds. Put on one zero, their energies agreed within 0.13 meV per atom in nine of ten, but about one magnetic run in fifty ended in another state."}, "notes": ["A learned potential took the relaxation's first steps, and DFT finished it. No distortion of lower symmetry was looked for, except any that an order of spins or orbitals brings, so the crystal may be unstable against one.", "The hull is built from a list of measured and predicted phases of these elements, in the same method. Most of those were relaxed by a learned potential and then loosely by DFT, which in a few left the potential's cell as it was.", "In our tests the cohesive energies of 22 transition metals missed by 0.4 eV per atom on average, and a compound carries its elements' errors in proportion.", "The states at the Fermi level are averaged over about 0.1 eV.", "The formation energy is relative to fcc Ag, hcp Zn and fcc Al."], "caution": "Some of these results are doubtful; see the notes after them.", "structure": {"cell": {"a": 4.483, "c": 3.133}, "sites": [["Ag", "2e", 0, 0.5, 0.5], ["Zn", "1a", 0, 0, 0], ["Al", "1c", 0.5, 0.5, 0]], "relaxed_in": "r²SCAN", "before_relaxation": {"source": "a calculated one from the Alexandria database", "space_group": "Cmmm", "cell": {"a": 5.855, "b": 7.557, "c": 2.97}, "sites": [["Ag", "4e", 0.25, 0.25, 0], ["Zn", "2c", 0.5, 0, 0.5], ["Al", "2d", 0, 0, 0.5]]}}, "values": {"formation_energy_eV_per_atom": -0.022, "energy_above_hull_meV_per_atom": 28, "cohesive_energy_eV_per_atom": 2.72, "band_gap_eV": 0.0, "states_at_fermi_level_per_eV_per_atom": 0.18, "unenhanced_sommerfeld_coefficient_mJ_per_K2_per_mol_of_atoms": 0.41, "density_g_per_cm3": 8.13, "volume_Å3_per_atom": 15.74, "magnetic_order": "none", "dimensions_of_bonding": 3, "is_polar": false, "nearest_neighbours_Å": {"Ag–Al": 2.73, "Ag–Zn": 2.73}, "neighbours": {"Ag": "4 Zn at 2.73 Å, 4 Al at 2.73 Å and 6 Ag (2 at 3.13 and 4 at 3.17 Å)", "Zn": "8 Ag at 2.73 Å, 2 Zn at 3.13 Å and 4 Al at 3.17 Å", "Al": "8 Ag at 2.73 Å, 2 Al at 3.13 Å and 4 Zn at 3.17 Å"}, "lowest_mixture_of_other_formulas": [{"formula": "AgAl", "space_group": "Pmmn", "share_of_atoms": 0.375, "formation_energy_eV_per_atom": -0.043, "structure_is_from": "Alexandria"}, {"formula": "AgZn2", "space_group": "Fd-3m", "share_of_atoms": 0.375, "formation_energy_eV_per_atom": -0.048, "structure_is_by_analogy": true}, {"formula": "Ag3Al", "space_group": "R3", "share_of_atoms": 0.25, "formation_energy_eV_per_atom": -0.064, "structure_is_from": "the Materials Project"}], "energy_above_that_mixture_meV_per_atom": 28}, "notes_on_the_results": {"notes": ["The crystal's relaxation moved far from the starting structure.", "The crystal's relaxation began in space group Cmmm with 4 atoms in the primitive cell, and ended within 0.03 Å of the higher symmetry of space group P4/mmm.", "Another structure of this formula, one from Alexandria in space group Pmm2, lies 2 meV per atom below the crystal, which counts as a tie, and its volume is about 2% larger.", "No lower state came from starting with parallel spins."]}, "run_times": {"relaxation_and_ground_state": ["The learned potential PET-MAD, first guess at the structure, which DFT may not use (4 atoms): 15 s on 4 vCPUs (AMD EPYC).", "r²SCAN single point, 4 runs (4 atoms): from 7 s (128 k-points, spin-polarised) to 10 s (512 k-points, spin-polarised, light settings) on 4 vCPUs (Intel Xeon), summing to 31 s.", "r²SCAN relaxation, 2 runs (4 atoms, 600 k-points): 20 s (9 steps) and 41 s (19 steps) on 4 vCPUs (Intel Xeon).", "r²SCAN relaxation (4 atoms, 3,388 k-points, 13 steps): 21 s on 16 vCPUs (AMD EPYC).", "r²SCAN single point with band energies (4 atoms, 700 k-points, bands at 527 k-points): 29 s on 4 vCPUs (Intel Xeon).", "Together these used 15 vCPU-minutes."]}}